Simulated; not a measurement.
{"formula": "RhAu2Zn", "space_group": "P4/mmm", "property": "optical response and colour of a metal", "method": {"name": "r²SCAN", "program": "dft", "known_error": "In our tests on 21 metals, its reflectance near 633 nm missed the measured one by 4 percentage points in the median, but by 19 to 28 in copper, TiN and AuAl₂, and in an earlier test by 38 in VN."}, "notes": ["The spectrum is that of independent particles, without local fields or spin–orbit coupling. The free electrons' damping isn't calculated, but taken as 0.1 eV. The transitions between bands are smeared by 0.1 eV, and their lifetimes, which would smooth peaks and dips, are left out.", "A reflectance is a flat surface's at normal incidence, and the colour is that of its mirror reflection in daylight. They and ε are means over polarisations. The film is free-standing and has that mean ε, and the sunlight is AM1.5G. The sphere is far smaller than the wavelength, and a value for a range is a mean over photon energy.", "r²SCAN puts the filled d bands of Au too high, so any transitions from them begin too low, in a true metal by some tenths of an eV.", "The lowest plasmon is taken as the first energy at which ε₁ rises through zero with an ε₂ under 2, or under 5 if that zero is sharp."], "values": {"unscreened_plasma_energy_of_free_electrons_eV": 5.59, "least_unscreened_plasma_energy_over_polarisations_eV": 5.32, "polarisation_of_plasmon_and_onset": "none, as they are those of the mean ε", "lowest_plasmon_eV": null, "interband_onset_eV": null, "reflectance_percent": {"450 nm": 50, "550 nm": 50, "633 nm": 53, "650 nm": 54}, "permittivity_at_633_nm": {"ε1": -1.1, "ε2": 17}, "interband_ε2": {"0.5 eV": 60, "0.75 eV": 46, "1 eV": 24, "1.25 eV": 19, "1.5 eV": 18, "2 eV": 16, "3 eV": 14, "5 eV": 6.4}, "plasmonic_quality_−ε1/ε2_at_633_nm": 0.07, "colour_CIELAB": {"L*": 77, "a*": 1, "b*": 0, "C*": 1}, "sunlight_absorbed_by_an_opaque_piece_percent": 39, "daylight_through_a_10_nm_film_percent": 27, "width_of_hyperbolic_range_eV": 0.0, "absorption_of_a_small_sphere_in_water_um2_per_um3": {"400 to 700 nm": 16, "700 to 1350 nm": 6.0}, "mean_interband_ε2_from_800_to_2500_nm": 31}, "structure": {"cell": {"a": 3.914, "c": 4.058}, "sites": [["Rh", "1a", 0, 0, 0], ["Au", "2e", 0, 0.5, 0.5], ["Zn", "1c", 0.5, 0.5, 0]], "relaxed_in": "r²SCAN", "starting_structure": "a calculated one from the Alexandria database"}, "ground_state": {"method": "r²SCAN", "program": "dft", "energy_above_hull_meV_per_atom": 74, "magnetic_order": "none"}, "notes_on_the_results": {"notes": ["The free electrons' plasma energy is 5.59 eV (5.7 across c and 5.3 along c). The mean ε₁ first rises through zero at 2.17 eV, but with an ε₂ of 16 that is too damped to count as a plasmon. The mean ε has no plasmon up to 24 eV.", "The mean ε₂ of the transitions between bands is already over 1 at 0.3 eV, the lowest energy that is looked at, so no onset is given.", "At 633 nm, by axis, ε is −3.3 + 14i across c and 3.2 + 22i along c.", "The absorption of a small sphere of it in water has no strong, clear peak between 0.5 and 5 eV, but rises to 72 μm² per μm³ by 5 eV. The sphere's plasmon needs ε₁ near −3.5 and a small ε₂.", "From 1.28 eV to 2.25 eV, ε₁ is negative for one polarisation and positive for another, and that is the widest of several such stretches. But to count as hyperbolic it has to be larger in size than ε₂ in both, and no such range is 0.05 eV wide. Within that stretch it comes nearest at 1.68 eV, where ε is −8.8 + 15i across c and 5.9 + 19i along c."]}, "run_times": {"this_property": ["r²SCAN single point with independent-particle optics (4 atoms, 896 k-points, 448-point k-mesh for the optics, 60 bands, k·p interpolation between the k-points): 40 s on 4 vCPUs (Intel Xeon)."]}}